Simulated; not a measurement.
{"formula": "LiVF4", "space_group": "P2_1/c", "property": "effective masses", "method": {"name": "r²SCAN+U without spin–orbit coupling or phonons, as the bare bands' conductivity masses, averaged over each edge's carriers at 300 K", "program": "The DFT code and BoltzTraP2 26.3.1"}, "notes": ["A carrier's mass is the harmonic mean over directions.", "The distance to the next band is the least at one k-point, among the states within 0.1 eV of the edge.", "A density-of-states mass is that of one band with both spins which would hold as many carriers.", "The moments are held in their order, which a real crystal may have lost at 300 K. Another order, even of nearly the same energy, can halve or double a heavy mass.", "Values are capped at 50 mₑ. A heavier mass is only rough, and the interpolation's noise can make it far too light.", "These masses can depend strongly on the U, and with the same U two codes differed by a quarter in one of our tests. Real carriers in such a crystal may hop as small polarons, which are left out.", "Coordinates of k are in the reciprocal axes of the conventional cell.", "The remaining notes are on the crystal's structure and ground state.", "In our tests on five chlorides and bromides, the gap in r²SCAN with a U was up to 1.5 eV too narrow. We have tested no fluoride, whose gap may be several eV too narrow.", "r²SCAN+U can choose the wrong magnetic order, or give one to a crystal that really has none."], "caution": "Some of these results are doubtful; see the notes after them.", "structure": {"cell": {"a": 5.476, "b": 4.656, "c": 5.581, "beta": 113.73}, "sites": [["Li", "2a", 0, 0, 0], ["V", "2d", 0.5, 0, 0.5], ["F", "4e", 0.1666, 0.1868, 0.3619], ["F", "4e", 0.3574, 0.7041, 0.6526]], "relaxed_in": "r²SCAN+U (U = 1 eV on V)", "starting_structure": "a calculated one from the Materials Project"}, "values": {"electron_mass_mₑ": 33, "electron_masses_by_direction_mₑ": {"at 9° from a": 14, "along b": "over 50", "at 9° from the normal to the ab plane": "over 50"}, "electron_density_of_states_mass_mₑ": 22, "effective_density_of_conduction_states_at_300_K_per_cm3": 2.5e+21, "conduction_bottom_at": "near k = (0, 0.22, 0)", "distance_to_the_next_conduction_band_of_its_spin_eV": 0.0, "distance_to_the_conduction_bottom_of_the_other_spin_eV": 1.23, "hole_mass_mₑ": 9.7, "hole_masses_by_direction_mₑ": {"along c": 6.4, "along b": 6.7, "normal to the bc plane": "over 50"}, "hole_density_of_states_mass_mₑ": 8.3, "effective_density_of_valence_states_at_300_K_per_cm3": 6e+20, "valence_top_at": "Γ", "distance_to_the_next_valence_band_of_its_spin_eV": 0.0, "distance_to_the_valence_top_of_the_other_spin_eV": "over 3"}, "ground_state": {"method": "r²SCAN+U", "program": "dft", "energy_above_hull_meV_per_atom": 0, "magnetic_order": "ferromagnetic", "kind_of_order_is_decided_in_this_method": false}, "notes_on_the_results": {"notes": ["The conduction band comes within 0.02 eV of its bottom at Γ too.", "Electrons, whose edge lies at a point near k = (0, 0.22, 0): 13.7 mₑ at 9° from a, 85 along b and 130 at 9° from the normal to the ab plane, with a harmonic mean of 32.5. Their band comes within 0.02 eV of that edge at Γ, where the gap counts as direct. Their density-of-states mass, that of one band with both spins which would hold as many carriers as all their valleys do, is 21.5 mₑ. At the edge's own wavevector, the next band of its spin lies 0.07 eV higher. Among the states within 0.1 eV of the edge, that vertical distance falls to zero. The other spin's edge lies about 1.23 eV higher.", "Holes, whose edge lies at Γ: 6.37 mₑ along c, 6.74 along b and 240 normal to the bc plane, with a harmonic mean of 9.69. Their density-of-states mass, that of one band with both spins which would hold as many carriers as all their valleys do, is 8.32 mₑ. At the edge's own wavevector, the next band of its spin lies 0.11 eV lower. Among the states within 0.1 eV of the edge, that vertical distance falls to zero. The other spin's edge lies about 3.16 eV lower.", "The gap of these bands, 1.80 eV, is well under HSE06's, 3.58, but HSE06 can overstate the gaps of such compounds, so either may be the nearer.", "The remaining notes are on the crystal's structure and ground state.", "The magnetic order is undecided, since the lowest states are too close to rank with confidence."], "on_the_method": {"known_error": "We have no test on magnets or on bands as narrow as its electrons' and holes', whose masses depend strongly on the functional and the U, and whose real carriers often hop as small polarons."}}, "run_times": {"this_property": ["r²SCAN+U single point with band energies, 6 runs (12 atoms, 288 k-points, spin-polarised): from 7 s (bands at 1 k-point) to 14 s (bands at 320 k-points) on 16 vCPUs (AMD EPYC), summing to 67 s.", "BoltzTraP2, band interpolation and Boltzmann transport (12 atoms, 6 bands, 499 irreducible k-points): 11 s on 4 vCPUs (AMD EPYC).", "Together these used 19 vCPU-minutes."]}}